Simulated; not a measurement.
{"formula": "BaAgCuBr5", "space_group": "C2/c", "property": "orbital make-up of the electronic states", "method": {"name": "r²SCAN+U+rVV10 (U = 3 eV on Cu), with Löwdin's projections of the states", "program": "our DFT code", "known_error": "In our tests on eleven compounds of Cr to Ni, VASP's U, which acts on other orbitals than our DFT code's, gave the d states 1 to 9 points more of the valence edge, in one made the lowest empty state another band's, and moved the d states' centre up by up to 0.4 eV and the anion's p down by up to 0.6 in the five where those were compared, while another choice of orbitals often changes a share by 10 to 60% of itself."}, "notes": ["Our DFT code projects the states on free atoms' orbitals, made orthogonal by Löwdin's method, and our own script averages over energy, so counts and shares are approximate.", "A shell's centre is the mean energy of the middle 80% of its filled states, over all its element's atoms, and its marks are the means around their 10% and 90% points. Its count includes its share of the bonds, so a formally empty shell has one too.", "Energies are from the Fermi level, and states are counted down to −12 eV, or −17 for Ba 5p and Br 4p. A shell may have gaps between its marks, so its centre is a mean and needn't be a level. Weight in a distant band can pull a mark far out, and the centre too.", "The U lowers the filled states of the shell that it acts on and raises the empty ones, so these figures depend on its size.", "Densities of states are of both spins, and are converged to about 5%, except beside narrow peaks and in dips. Those at the Fermi level are averaged over about 0.1 eV, so beside a steep edge they take in its tail.", "The rest of the states lies in shells that aren't named, such as most elements' outer s, or in no orbital, as between the atoms. Most metals' empty p shells aren't projected on, so their neighbours' counts and shares take in part of that weight.", "The empty d shell of Ba is projected on for the shares, and not for the counts.", "The d shell of Ba is wide enough to take in part of the neighbours' states, so its weight at the Fermi level can be too high.", "These states are calculated without spin–orbit coupling, which would split Ba 5p and Br 4p.", "The remaining notes are on the crystal's structure and ground state.", "r²SCAN+U+rVV10 can choose the wrong magnetic order, or give one to a crystal that really has none."], "caution": "The crystal's structure or ground state is in some doubt; see the notes after the results.", "values": {"filled_shells": {"Ag 4d": {"electrons_per_atom": 9.7, "centre_eV": -3.27, "lower_mark_eV": -4.6, "upper_mark_eV": -1.5}, "Ba 5p": {"electrons_per_atom": 6.0, "centre_eV": -12.52, "lower_mark_eV": -12.8, "upper_mark_eV": -12.4}, "Cu 3d": {"electrons_per_atom": 9.7, "centre_eV": -2.41, "lower_mark_eV": -3.8, "upper_mark_eV": -0.9}, "Br 4p": {"electrons_per_atom": 5.6, "centre_eV": -2.54, "lower_mark_eV": -4.4, "upper_mark_eV": -0.9}}, "states_at_the_fermi_level_per_eV_per_atom": 0.36, "mean_states_per_eV_per_atom_in_ranges_from_the_fermi_level": {"−1.5 to 0 eV": 0.82, "−0.3 to 0 eV": 0.36, "0 to 0.3 eV": 0.39, "0 to 1.5 eV": 0.083}, "shares_at_the_fermi_level_percent": {"Br 4p": 57, "Cu 3d": 23, "Ag 4d": 16, "Ba 5d": 1, "the rest": 3}, "states_at_the_fermi_level_per_eV_per_atom_of_its_element": {"Ag 4d": 0.46, "Ba 5d": 0.022, "Cu 3d": 0.65, "Br 4p": 0.33}}, "structure": {"cell": {"a": 8.589, "b": 12.796, "c": 9.336, "beta": 111.17}, "sites": [["Ag", "4a", 0, 0, 0], ["Ba", "4e", 0, 0.3402, 0.25], ["Cu", "4e", 0, 0.6615, 0.25], ["Br", "4e", 0, 0.0842, 0.25], ["Br", "8f", 0.1015, 0.2218, 0.6011], ["Br", "8f", 0.1757, 0.4498, 0.9534]], "relaxed_in": "r²SCAN+U+rVV10 (U = 3 eV on Cu)", "starting_structure": "a calculated one from the Alexandria database"}, "ground_state": {"method": "r²SCAN+U+rVV10", "program": "our DFT code", "energy_above_hull_meV_per_atom": 60, "magnetic_order": "antiferromagnetic", "kind_of_order_is_decided_in_this_method": false}, "notes_on_the_results": {"notes": ["Within 1.5 eV of the Fermi level the density of states, per eV and atom and averaged over about 0.1 eV, is highest (1.38) at −1.00 eV. Within 1.5 eV of the Fermi level it is lowest (0.000) at the upper end of that range.", "The remaining notes are on the crystal's structure and ground state.", "The magnetic order is undecided, since the lowest states are too close to rank with confidence.", "The crystal comes out as a metal with its U, which suits insulators: a U favours moments, and an order of charges or orbitals that would open a gap can be missed."]}, "run_times": {"this_property": ["Our DFT code, r²SCAN+U+rVV10 single point with density of states, 2 runs (32 atoms, 60 k-points, 384-point k-mesh for the density of states, spin-polarised): 9.9 to 14 min each on 16 vCPUs (Intel Xeon).", "Of these, the runs added for the analysis of the shells (methods run: r²SCAN+U+rVV10) used 2.6 vCPU-hours.", "Of these, the runs added for the analysis of the Fermi level (methods run: r²SCAN+U+rVV10) used 3.8 vCPU-hours.", "A calculation may also rest on runs that weren't added for it."]}}